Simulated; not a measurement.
{"formula": "Ti2Pt2GaBi", "space_group": "I-42d", "property": "refractive index and optical absorption", "method": {"name": "r²SCAN by independent particles, moved to HSE06's gap, without excitons, local fields, phonons or spin–orbit coupling", "program": "dft", "known_error": "In our tests on 54 crystals with direct gaps over 1.2 eV, it missed the refractive index measured below the gap by 3% on average, while Abbe numbers were about a quarter too high, and absorption near the edge was often only half the measured."}, "notes": ["If p, d or f levels of Pt and Bi form a band edge, spin–orbit coupling mixes them, which can brighten a weak or forbidden transition, though not one that parity forbids.", "The onsets share the error of HSE06's gap. In our tests on nine compounds of Pd, Pt or Ir without moments, none an oxide, fluoride or chloride, HSE06 missed the measured gap by 0.3 eV on average, either way.", "The remaining notes are on the crystal's structure and ground state.", "In an intermetallic compound, boride, carbide or silicide of a transition metal, the gap in r²SCAN can be too wide as well as too narrow.", "With spin–orbit coupling a gap in r²SCAN is usually too narrow, so it needn't be nearer the real one than the gap without."], "caution": "Some of these results are doubtful; see the notes after them.", "structure": {"cell": {"a": 6.167, "c": 12.265}, "sites": [["Ti", "8c", 0, 0, 0.2428], ["Pt", "8d", 0.2298, 0.25, 0.125], ["Ga", "4a", 0, 0, 0], ["Bi", "4b", 0, 0, 0.5]], "relaxed_in": "r²SCAN", "starting_structure": "a calculated one from the Open Quantum Materials Database"}, "values": {"refractive_index_at_long_wavelengths": 4.35, "electronic_permittivity": 18.9, "refractive_index_at_589_nm": 6.69, "refractive_index_at_589_nm_by_polarisation": {"across c": 6.55, "along c": 6.95}, "birefringence_at_long_wavelengths": 0.005, "birefringence_at_589_nm": 0.394, "abbe_number": null, "onset_of_direct_absorption_at_1_per_μm_eV": 1.56, "onset_above_band_gap_eV": 0.35, "onset_of_direct_absorption_at_10_per_μm_eV": 1.75, "direct_absorption_at_589_nm_per_μm": 37, "efficiency_of_an_ideal_solar_cell_0.5_μm_thick_by_direct_absorption_percent": 23.6}, "ground_state": {"method": "r²SCAN", "program": "dft", "energy_above_hull_meV_per_atom": 0, "magnetic_order": "none"}, "notes_on_the_results": {"notes": ["Every transition is moved up by 0.31 eV, which makes the least direct gap 1.21 eV, as in HSE06. That is also its band gap.", "The transition across r²SCAN's least direct gap, at Γ, is forbidden or nearly so: its Kane energy 2|p|²/m is under 0.01 eV. The first transition at that point whose mean Kane energy is 1 eV or more lies 0.93 eV higher.", "Direct absorption that is under 1 per μm, but can still matter in a thick piece, begins at the least direct gap of 1.21 eV.", "Up to 8 eV, the mean ε₂, smoothed, has peaks of 35 at 2.3 eV and 15 at 5.4 eV.", "Light of 589 nm lies above the direct gap, so the index there is the real part of a complex one, which we haven't tested and which can change fast with the wavelength. The mean index doesn't rise from 656 nm to 486, where it is 6.05 and 5.10, so it has no Abbe number.", "Sunlight (AM1.5G) offers 39.4 mA/cm² above the band gap of 1.21 eV, of which a film 500 nm thick on a mirror, with no reflection at its front, absorbs 28.2. With only the radiative loss of a perfect absorber with that gap, a film's efficiency would be 23.6%.", "Spin–orbit coupling, which is left out, narrows the least direct gap by 0.07 eV, and may move the onsets by as much."]}, "run_times": {"this_property": ["HSE06 single point with band energies (12 atoms, 75 k-points, bands at 4 k-points): 53 s on 16 vCPUs (AMD EPYC).", "r²SCAN single point with independent-particle optics, 2 runs (12 atoms, 147 k-points): 35 s (1 k-point for the optics, 58 empty bands) and 11 min (86 empty bands) on 4 vCPUs (AMD EPYC).", "Together these used 60 vCPU-minutes."]}}